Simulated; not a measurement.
{"formula": "LaRh(BO3)2", "space_group": "R-3", "property": "electric field gradients and quadrupole couplings", "method": {"name": "r²SCAN", "program": "dft", "known_error": "In our tests on 74 crystals, 83 quadrupole couplings of various elements lay typically 10% from the measured ones, and within 25% four times in five, though small ones can be far off."}, "notes": ["The gradients are for atoms at rest. Vzz is the tensor's principal value of largest size. A coupling is the size of eQVzz/h, for the isotope's tabulated quadrupole moment Q (Stone, IAEA, INDC(NDS)-0833, 2021).", "The remaining notes are on the crystal's structure and ground state.", "In our tests on compounds of Rh, Ir, Pd, Pt or Au with oxygen or a halogen, the gap in r²SCAN was typically 30 to 50% narrower than HSE06's, which may itself be too wide."], "caution": "Some of these results are doubtful; see the notes after them.", "values": {"sites": {"La": {"Vzz_1e21_V_per_m2": -13.8, "asymmetry": 0.0, "isotope": "139La", "quadrupole_coupling_size_MHz": 68.9, "highest_NQR_line_MHz": 14.8}, "Rh": {"Vzz_1e21_V_per_m2": 0.179, "asymmetry": 0.0}, "B": {"Vzz_1e21_V_per_m2": 2.73, "asymmetry": 0.0, "Vzz_axis": "along c", "isotope": "11B", "quadrupole_coupling_size_MHz": 2.68, "highest_NQR_line_MHz": 1.34}, "O": {"Vzz_1e21_V_per_m2": 7.66, "asymmetry": 0.88, "isotope": "17O", "quadrupole_coupling_size_MHz": 4.74, "highest_NQR_line_MHz": 1.28}}}, "structure": {"cell": {"a": 4.892, "c": 16.406}, "sites": [["La", "3a", 0, 0, 0], ["Rh", "3b", 0, 0, 0.5], ["B", "6c", 0, 0, 0.2349], ["O", "18f", 0.0381, 0.2979, 0.2398]], "relaxed_in": "r²SCAN", "starting_structure": "a calculated one from the Alexandria database"}, "ground_state": {"method": "r²SCAN", "program": "dft", "energy_above_hull_meV_per_atom": 43, "magnetic_order": "none"}, "notes_on_the_results": {"notes": ["By Löwdin's projections, B's p orbital along the axis of Vzz holds 0.53 electrons, and the two across it 0.64 each on average. These counts move charge from anions to cations, so they compare only between sites with like neighbours, and to about 0.03 electron. In our tests an imbalance of under 0.2 electron followed the gradient poorly.", "Where the asymmetry is near 1, Vzz's sign and axis say little."]}, "run_times": {"this_property": ["r²SCAN single point with electric field gradients (10 atoms, 432 k-points): 12 s on 4 vCPUs (AMD EPYC).", "r²SCAN single point (10 atoms, 432 k-points): 14 s on 4 vCPUs (AMD EPYC).", "Together these used 1.7 vCPU-minutes."]}}